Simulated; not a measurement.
{"formula": "CuN3", "space_group": "I4_1/amd", "property": "band gap under pressure", "method": {"name": "r²SCAN+rVV10, from cells of slightly less and more volume with the shape and atoms relaxed, at 0 K", "program": "dft", "known_error": "In our tests of r²SCAN on nine mostly stiff crystals without moments, the gap's dE/d ln V was on average 1.0 eV from the measured one and its dE/dP 7 meV per GPa, though a soft crystal's error per GPa can be many times that."}, "notes": ["The remaining notes are on the crystal's structure and ground state.", "r²SCAN makes azides too stable beside N₂. So an azide can seem stable though the real one would release energy by giving off N₂."], "caution": "Some of these results are doubtful; see the notes after them.", "structure": {"origin_choice": 2, "cell": {"a": 7.916, "c": 5.81}, "sites": [["Cu", "8c", 0, 0, 0], ["N", "8d", 0, 0, 0.5], ["N", "16h", 0, 0.0653, 0.6824]], "relaxed_in": "r²SCAN+rVV10", "starting_structure": "a calculated one from the Materials Project"}, "values": {"gap_slope_with_pressure_meV_per_GPa": -85.1, "gap_slope_with_log_volume_eV": 1.87, "least_direct_gap_slope_with_log_volume_eV": 1.87, "hydrostatic_bulk_modulus_GPa": 21.9}, "measured": ["Measured on CuN3 (I41/a): bulk modulus 23 GPa."], "ground_state": {"method": "r²SCAN+rVV10", "program": "dft", "energy_above_hull_meV_per_atom": 598, "band_gap_eV": 1.08, "magnetic_order": "none"}, "notes_on_the_results": {"notes": ["With 2% less and more volume (steps of 0.02 in ln V), and the shape and atoms relaxed, the pressure changes by +0.49 and −0.39 GPa, which is a bulk modulus of 21.9 GPa. Each 1% of volume changes a by 0.55% and c by −0.09%.", "The r²SCAN+rVV10 gap changes by −35 meV when squeezed and by +39 meV when stretched, so dE/d ln V is 1.87 eV and dE/dP is −85.1 meV per GPa.", "The gap stays direct, so the least direct gap has nearly the same slope.", "Its elastic constants didn't settle whether the structure is mechanically stable, and these results are for it with its symmetry kept.", "The remaining notes are on the crystal's structure and ground state.", "The crystal's relaxation began in space group I4_1/a with 16 atoms in the primitive cell, and ended within 0.03 Å of the higher symmetry of space group I4_1/amd.", "The crystal's strongest bonds, judged by their lengths, formed chains before its relaxation, and now form a three-dimensional network.", "At its size, the gap in r²SCAN+rVV10 is typically 20 to 40% too narrow, by our tests, and can be under half the real one."]}, "run_times": {"this_property": ["r²SCAN+rVV10 relaxation in a fixed cell, 5 runs (16 atoms, 256 k-points): from 6 s (1 step) to 40 s (5 steps) on 16 vCPUs, summing to 1.7 min.", "r²SCAN+rVV10 single point with band energies, 3 runs (16 atoms, 45 k-points, bands at 25 k-points): 18 to 19 s each on 4 vCPUs (AMD EPYC), summing to 56 s.", "Together these used 31 vCPU-minutes."]}}